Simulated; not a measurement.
{"formula": "Ba3Y2O6", "space_group": "Pbam", "property": "spin–orbit splittings at the band edges", "method": {"name": "r²SCAN with spin–orbit coupling", "program": "dft", "known_error": "In our tests on 11 semiconductors with no atom heavier than tellurium, r²SCAN's split-off energies were typically 5% under the measured ones (in Carrier and Wei, arXiv:cond-mat/0403409), while its gaps are usually too narrow, and its spin splittings have had only one test against measurement (Sakano et al., arXiv:1205.3005)."}, "notes": ["The bands, and so the gap, were made self-consistent with spin–orbit coupling, with no atom moved.", "The crystal has an inversion, which with time reversal keeps every level twofold, so no band's spins are split.", "Coordinates of k are in the reciprocal axes of the conventional cell.", "The remaining notes are on the crystal's structure and ground state.", "The gap in r²SCAN is typically 20 to 30% too narrow, by our tests."], "values": {"r²SCAN_gap_without_the_coupling_eV": 3.04, "r²SCAN_gap_with_the_coupling_eV": 2.99, "valence_top_at": "zone-boundary point k = (0.5, 0.5, 0.5)", "conduction_bottom_at": "Γ", "valence_spin_splitting_meV": 0, "valence_spin_splitting_coefficient_α_eV_Å": 0, "conduction_spin_splitting_meV": 0, "conduction_spin_splitting_coefficient_α_eV_Å": 0}, "structure": {"cell": {"a": 12.378, "b": 17.961, "c": 3.543}, "sites": [["Ba", "4g", 0.1087, 0.1537, 0], ["Ba", "4g", 0.1322, 0.5528, 0], ["Ba", "4g", 0.146, 0.7667, 0], ["Y", "4h", 0.1184, 0.361, 0.5], ["Y", "4h", 0.1276, 0.9588, 0.5], ["O", "2a", 0, 0, 0], ["O", "2d", 0, 0.5, 0.5], ["O", "4g", 0.0163, 0.3393, 0], ["O", "4g", 0.2486, 0.4161, 0], ["O", "4h", 0.0528, 0.8483, 0.5], ["O", "4h", 0.1994, 0.2575, 0.5], ["O", "4h", 0.21, 0.0665, 0.5]], "relaxed_in": "r²SCAN", "starting_structure": "a calculated one from the Alexandria database"}, "ground_state": {"method": "r²SCAN", "program": "dft", "energy_above_hull_meV_per_atom": 94, "magnetic_order": "none"}, "notes_on_the_results": {"notes": ["Without the coupling, neither edge is a threefold level that lies clear of the other bands, so no split-off energy is given.", "The remaining notes are on the crystal's structure and ground state.", "Another structure of this formula, one from the Materials Project in space group I4/mmm, lies 45 meV per atom below the crystal."]}, "run_times": {"this_property": ["r²SCAN+SOC single point with band energies (44 atoms, 16 k-points, with a search for the band edges over many further k-points): 2.0 min on 16 vCPUs (Intel Xeon)."]}}